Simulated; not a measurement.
{"property": "XPS core-level shifts at a defect", "host": "monoclinic HfO₂", "formula": "HfO2", "space_group": "P2_1/c", "defect": "Ti on a site of Hf next to a vacancy of O", "symbol": "Ti_Hf–v_O(+2)", "charge": 2, "series": ["Core-level shifts of Ti in monoclinic HfO₂", "Core-level shifts of the host's atoms around a guest on a site of Hf next to a vacancy of O in monoclinic HfO₂"], "method": "Every value is calculated by DFT, and not measured, in the plane-wave PAW program VASP 6.6.1. The cell has 144 sites, on a lattice from r²SCAN in our DFT code, with one mean-value k-point, a cutoff of 410 eV and the PAW files Hf_sv_GW, O and Ti_sv. The start is the lowest state of this charge in an earlier search of many sites, shapes and spins, in r²SCAN and HSE06. Its relaxation is in the meta-GGA r²SCAN, as a closed shell. That state's bonds, charges and core levels are used to choose at most three atoms, within 5.5 Å of the defect. On that structure, r²SCAN, the screened hybrid HSE06 and the GGA PBEsol give each one's binding energy as the difference of two total energies (ΔSCF), without and with a whole core hole. Its electron leaves the cell, the valence electrons relax, and the atoms and the other core electrons are held. The hole has no spin, and there is no spin–orbit coupling. Such an energy holds a constant of the PAW file, so only its shift is given, from a reference in the same supercell. Our own code aligns each cell with the perfect one by its far atoms' core levels, and takes out the potential of a charged defect's images, as Kumagai and Oba's point charges (Phys. Rev. B 89, 195205) in the crystal's calculated static permittivity. Bader charges are from critic2, with the smooth valence density summed in the whole density's basins, so they can differ from all-electron ones. The warm-ups start from neutral atoms' density, which in a charged cell draws a harmless warning from VASP's mixer (BRMIX).", "definitions": "A positive shift is to a higher binding energy. It's that between two peaks of one sample, with one Fermi level, in the limit of few defects. A defect that moves the Fermi level also moves all the peaks together, which isn't counted. A charged defect's own potential is counted, with no screening by free carriers or by a nearby defect of the other sign. The initial-state part is from the Kohn–Sham core level in the ground state, and the screening part is the rest, which is negative where the electrons screen the hole better than at the reference. The final state is the one that an SCF with a closed shell reached, and there are no satellites, widths or intensities. Few atoms lie beside a dilute defect, so a shift doesn't show that its peak could be seen. A small v is a vacancy.", "lab_check": "This method missed its lab check, whose mark was a mean miss of 25%. On 36 shifts of a host's atom with one or two known bonds changed, r²SCAN's mean miss was 0.63 eV, or 56% of the measured shifts' mean size (59% in HSE06 and 52% in PBEsol). Of the 34 that were measured at 0.3 eV or more, it gave 33 the right sign and 1 almost no shift, but it gave the smaller shift of Si–H in silicon the wrong sign. All are lines of O, C, Si, Ge or As, so no metal's line was checked, and none was measured at a lone defect in a bulk crystal. They are of the same bond at a surface, at an interface or in a film, where its strain, screening and charge differ. Our shift was too large in 13 of the 14 where our defect was charged (mostly O–H), and too small in 15 of the 22 where it was neutral. On 6 shifts between two forms of a guest, mostly in heavily doped or implanted samples, r²SCAN's mean miss was 2.55 eV (89%), with every sign right. Most of that miss is from two shifts in SiO₂ between forms of opposite charge, which it made about 2.5 times too large.", "known_error": "In our tests in r²SCAN, a cell about twice as large moved 35 shifts at 16 charged defects by a mean 0.02 eV (1.5% of their mean size) and at most 0.08, and 12 shifts at 6 neutral ones by a mean 0.04 eV (6%) and at most 0.15, at a deep defect in silicon. A cutoff of 600 eV with harder PAW files for the light elements moved 20 shifts by a mean 0.01 eV (0.7%). Like atoms' core levels in the perfect cells differ by up to 0.04 eV, and mostly by under 0.01, so a shift of under 0.1 eV means little. Searching 61 defects again, with three times the random moves, found a lower state at 7 of their 183 stable charges (4%).", "notes": ["In our tests on a few gas molecules, this PAW file for Hf, with its frozen core, made Hf 4f shifts from the HfO₂ molecule's line about 0.3 eV (19%) larger than all-electron ΔSCF's in PySCF."], "lines": [{"line": "Ti 2p", "atom": "Ti1", "which": "the defect's own Ti", "neighbours_in_r²SCAN": "6 O at 1.90 to 2.24 Å", "Bader_charge_in_r²SCAN_e": 2.28, "against": "the line of Ti_Hf(0) in the same crystal", "note": "With the hole the lowest empty level lies only 0.14 eV in PBEsol above the highest filled one, at this k-point. So some charge may have fallen towards that hole, or another final state may lie close by, and this shift is less sure.", "shift_eV": {"r²SCAN": 0.42, "HSE06": 0.41, "PBEsol": 0.43}, "agreement_between_methods": "The three methods agree on the sign. They span 0.02 eV, or 5% of their mean size.", "parts_in_r²SCAN_eV": {"initial_state": 0.35, "screening": 0.07}, "alignment_and_images_included_in_r²SCAN_eV": 0.33, "reference_sites_in_r²SCAN": [{"neighbours": "7 O at 1.89 to 2.31 Å", "Bader_charge_e": 2.32}]}, {"line": "O 1s", "atom": "O2", "which": "the O whose bonds the defect changes most, or one of several such, which is on or near a site of its own, 1.9 Å from the nearest part of the defect", "neighbours_in_r²SCAN": "1 Ti at 1.90 Å and 2 Hf at 2.18 to 2.19 Å", "Bader_charge_in_r²SCAN_e": -1.23, "against": "the line of O on the same kind of site in the perfect crystal", "shift_eV": {"r²SCAN": 0.51, "HSE06": 0.55, "PBEsol": 0.48}, "shift_from_the_mean_line_of_all_its_sites_eV": {"r²SCAN": 0.27, "HSE06": 0.29, "PBEsol": 0.24}, "agreement_between_methods": "The three methods agree on the sign. They span 0.07 eV, or 14% of their mean size.", "parts_in_r²SCAN_eV": {"initial_state": 0.89, "screening": -0.38}, "alignment_and_images_included_in_r²SCAN_eV": 0.28, "reference_sites_in_r²SCAN": [{"share": 0.5, "neighbours": "4 Hf at 2.14 to 2.25 Å", "Bader_charge_e": -1.35, "shift_from_the_mean_eV": 0.24}, {"is_this_atom's": true, "share": 0.5, "neighbours": "3 Hf at 2.04 to 2.14 Å", "Bader_charge_e": -1.29, "shift_from_the_mean_eV": -0.24}]}, {"line": "Hf 4f", "atom": "Hf10", "which": "the Hf whose bonds the defect changes most, or one of several such, which is on or near a site of its own, 2.3 Å from the nearest part of the defect", "neighbours_in_r²SCAN": "6 O at 2.03 to 2.20 Å", "Bader_charge_in_r²SCAN_e": 2.62, "against": "the line of Hf in the perfect crystal", "shift_eV": {"r²SCAN": 0.54, "HSE06": 0.58, "PBEsol": 0.53}, "agreement_between_methods": "The three methods agree on the sign. They span 0.05 eV, or 9% of their mean size.", "parts_in_r²SCAN_eV": {"initial_state": 0.54, "screening": 0.0}, "alignment_and_images_included_in_r²SCAN_eV": 0.27, "reference_sites_in_r²SCAN": [{"neighbours": "7 O at 2.04 to 2.25 Å", "Bader_charge_e": 2.65}]}], "structure_in_r²SCAN": {"shape": "One Ti lies 0.30 Å from a 7-fold site of Hf, with 6 O at 1.90 to 2.24 Å. A 3-fold site of O is empty, 2.35 Å from the Ti. The empty site of O is of kind 2 of 2, which has 3 Hf at 2.04 to 2.14 Å in the perfect crystal.", "largest_force_eV_per_Å": 0.04, "triplet_above_the_closed_shell_at_this_structure_and_k_point_eV": 3.37, "nearest_and_most_shifted_atoms": {"columns": "atom, x, y and z (Å from the defect's middle), Bader charge (e), and initial-state shift (eV; Hf 4f, O 1s and Ti 2p) from its own site in the perfect crystal, or for one of the defect's own atoms from its reference", "rows": ["Ti1 -0.984 0.622 -0.168 +2.28 +0.35", "O2 0.390 1.750 -0.830 -1.23 +0.89", "O3 -2.318 1.584 0.812 -1.27 +0.89", "O4 -1.362 -0.878 -1.431 -1.31 +0.59", "O5 -0.012 0.997 1.570 -1.27 +0.81", "O6 -1.935 1.546 -1.724 -1.30 +0.63", "O7 2.925 -1.056 0.970 -1.37 +0.92", "O8 -1.798 -1.046 1.079 -1.33 +0.31", "Hf9 2.279 -2.298 -0.637 +2.61 +0.51", "Hf10 1.724 0.127 2.193 +2.62 +0.54", "O11 1.354 -1.338 -2.249 -1.30 +0.59", "O12 0.429 -3.098 -0.720 -1.30 +0.55", "O13 0.554 -1.447 2.735 -1.30 +0.40", "O14 2.752 1.568 0.890 -1.35 +0.41", "Hf15 -3.004 3.102 -0.558 +2.65 +0.18", "Hf16 -0.322 2.592 -2.723 +2.66 +0.34", "Hf17 -1.151 2.596 2.477 +2.67 +0.60", "O18 3.249 -3.690 -1.754 -1.33 +0.74"]}, "references": {"Ti_Hf(0)": "One Ti lies on a 7-fold site of Hf, with 7 O at 1.89 to 2.31 Å."}, "primitive_cell_Å": ["5.1136 0.0000 -0.0068", "0.0000 5.1816 0.0000", "-0.8647 0.0000 5.2237"], "supercell_matrix": [[-1, 2, -1], [1, 2, 1], [2, -1, -1]], "nearest_image_Å": 12.4}, "run_times": ["r²SCAN relaxation in VASP, with core levels and a triplet's single point, 2 runs (143 to 144 atoms): 769 to 984 s each on 16 vCPUs (AMD EPYC).", "r²SCAN relaxation of the perfect cell in VASP, with core levels and Bader charges (144 atoms): 341 s on 16 vCPUs (AMD EPYC).", "r²SCAN single point in VASP, and its Bader charges in critic2, 3 runs (143 to 144 atoms): 274 to 400 s each on 16 vCPUs (AMD EPYC, Intel Xeon).", "r²SCAN single points without a core hole and with each, in VASP, from a semilocal warm-up, 4 runs (143 to 144 atoms): 468 to 2,169 s each on 16 vCPUs (AMD EPYC).", "HSE06 single point without a core hole, in VASP, from a semilocal warm-up, 3 runs (143 to 144 atoms): 1,096 to 2,131 s each on 16 vCPUs (Intel Xeon).", "HSE06 single point with a core hole, in VASP, from a semilocal warm-up, 7 runs (143 to 144 atoms): 1,254 to 13,012 s each on 16 vCPUs (AMD EPYC, Intel Xeon).", "PBEsol single points without a core hole and with each, in VASP, from a semilocal warm-up, 4 runs (143 to 144 atoms): 370 to 1,374 s each on 16 vCPUs (AMD EPYC).", "PBEsol single point without a core hole, in VASP, from a semilocal warm-up (144 atoms): 222 s on 16 vCPUs (AMD EPYC)."]}